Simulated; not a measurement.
{"formula": "C8H21NO3Se", "space_group": "P-1", "property": "Bader charges", "method": {"name": "r²SCAN+rVV10, with Bader's analysis of the density", "program": "our DFT code", "known_error": "In our tests on over 100 crystals, our DFT code's and VASP's mean charges of an element differed by 0.01 e in the median, and by about 0.3 e at most, in perchlorates, where our DFT code's match a calculation with all the electrons."}, "notes": ["Sites are numbered by element in the order of the structure's list, and are given only where an element's atoms differ by 0.05 e or more.", "A Bader charge is not an oxidation state: in a salt it's usually smaller, and in an alloy it also counts how the atoms share the space.", "Our own script averages the atoms' charges, and gives any maximum of the density on a bond between two like atoms of a non-metal or metalloid to those atoms.", "The remaining notes are on the crystal's structure and ground state.", "In a crystal of molecules, the gap in r²SCAN+rVV10 was typically 35 to 45% narrower than by G₀W₀ in our tests."], "structure": {"cell": {"a": 7.646, "b": 8.821, "c": 8.913, "alpha": 81.64, "beta": 65.91, "gamma": 77.74}, "sites": [["C", "2i", 0.0391, 0.353, 0.3279], ["C", "2i", 0.1174, 0.6919, 0.7107], ["C", "2i", 0.2121, 0.0872, 0.3487], ["C", "2i", 0.31, 0.2341, 0.0786], ["C", "2i", 0.2983, 0.3866, 0.9776], ["C", "2i", 0.3348, 0.3219, 0.4785], ["C", "2i", 0.3784, 0.3178, 0.2975], ["C", "2i", 0.4013, 0.9755, 0.3151], ["H", "2i", 0.0055, 0.6517, 0.5388], ["H", "2i", 0.0668, 0.4699, 0.2774], ["H", "2i", 0.077, 0.6996, 0.8418], ["H", "2i", 0.1595, 0.8018, 0.6477], ["H", "2i", 0.1193, 0.0433, 0.3055], ["H", "2i", 0.1579, -0.0127, 0.8402], ["H", "2i", 0.1349, 0.1043, 0.4799], ["H", "2i", 0.1496, 0.4391, -0.0062], ["H", "2i", 0.196, 0.3944, 0.5425], ["H", "2i", 0.2288, 0.1553, 0.0605], ["H", "2i", 0.2446, 0.6008, 0.6688], ["H", "2i", 0.3341, 0.2073, 0.543], ["H", "2i", 0.3796, 0.3619, 0.8483], ["H", "2i", 0.3641, 0.8613, 0.3672], ["H", "2i", 0.3729, 0.4358, 0.2405], ["H", "2i", 0.3646, 0.4721, 1.0037], ["H", "2i", 0.4485, 0.3721, 0.4879], ["H", "2i", 0.4614, 0.1773, 0.0422], ["H", "2i", 0.4879, 0.9653, 0.184], ["H", "2i", 0.491, 0.0069, 0.3705], ["H", "2i", 0.4791, 0.7502, 0.7674], ["O", "2i", 0.1108, 0.0521, 0.7572], ["O", "2i", 0.1627, 0.7173, 0.2683], ["O", "2i", 0.2289, 0.8913, 0.9843], ["N", "2i", 0.2344, 0.2481, 0.2631], ["Se", "2i", 0.069, 0.7904, 0.1309]], "relaxed_in": "r²SCAN+rVV10", "starting_structure": "a measured one from the Crystallography Open Database"}, "values": {"mean_charges_e": {"C": 0.1, "H": 0.08, "O": -1.15, "N": -0.99, "Se": 1.96}, "charges_of_unlike_sites_e": {"C1": 0.23, "C2": -0.02, "C3": 0.23, "C4": 0.22, "C5": -0.02, "C6": -0.02, "C7": 0.23, "C8": -0.02, "H1": 0.1, "H2": 0.06, "H3": 0.02, "H4": 0.05, "H5": 0.09, "H6": 0.63, "H7": 0.08, "H8": 0.0, "H9": 0.02, "H10": 0.08, "H11": 0.01, "H12": 0.06, "H13": 0.04, "H14": 0.05, "H15": 0.06, "H16": 0.02, "H17": 0.01, "H18": 0.11, "H19": 0.04, "H20": 0.01, "H21": 0.09}, "mean_basin_volumes_Å3": {"C": 8.8, "H": 5.6, "O": 17.3, "N": 7.2, "Se": 17.7}}, "ground_state": {"method": "r²SCAN+rVV10", "program": "our DFT code", "energy_above_hull_meV_per_atom": 151, "magnetic_order": "none"}, "notes_on_the_results": {"notes": ["The remaining notes are on the crystal's structure and ground state.", "Its volume ends 6% smaller than in the measured structure from which it began. The calculation leaves out thermal and zero-point expansion."]}, "run_times": {"this_property": ["Our DFT code, r²SCAN+rVV10 single point with Bader charges (68 atoms, 80 k-points): 38 s on 16 vCPUs (AMD EPYC)."]}}